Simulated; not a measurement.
{"formula": "C4H3FN2O2", "space_group": "P2_1/c", "property": "electric field gradients and quadrupole couplings", "method": {"name": "r²SCAN+rVV10", "program": "dft", "known_error": "In our tests on 74 crystals, 83 quadrupole couplings of various elements lay typically 10% from the measured ones, and within 25% four times in five, though small ones can be far off."}, "notes": ["The gradients are for atoms at rest. Vzz is the tensor's principal value of largest size. A coupling is the size of eQVzz/h, for the isotope's tabulated quadrupole moment Q (Stone, IAEA, INDC(NDS)-0833, 2021). A site's number counts its element's sites in the structure's order.", "Our tests had no ²H, and no ¹⁴N in a molecule. Where water or a CH₃, NH₃ or NH₄ group turns, a measured coupling is an average, and can be far smaller.", "The remaining notes are on the crystal's structure and ground state.", "In a crystal of molecules, the gap in r²SCAN+rVV10 was typically 35 to 45% narrower than by G₀W₀ in our tests."], "caution": "Some of these results are doubtful; see the notes after them.", "structure": {"cell": {"a": 4.853, "b": 14.868, "c": 6.427, "beta": 106.58}, "sites": [["C", "4e", 0.0944, 0.1823, 0.4029], ["C", "4e", 0.1088, 0.0266, 0.3113], ["C", "4e", 0.1739, 0.6904, 0.233], ["C", "4e", 0.3244, 0.6155, 0.3543], ["H", "4e", 0.2107, 0.2387, 0.4937], ["H", "4e", 0.2619, 0.0204, 0.901], ["H", "4e", 0.4335, 0.0918, 0.5286], ["O", "4e", 0.2328, 0.5463, 0.8252], ["O", "4e", 0.4265, 0.1183, 0.0249], ["N", "4e", 0.1656, 0.5373, 0.3216], ["N", "4e", 0.2294, 0.1012, 0.4264], ["F", "4e", 0.3143, 0.731, 0.7562]], "relaxed_in": "r²SCAN+rVV10", "starting_structure": "a measured one from the Crystallography Open Database"}, "values": {"sites": {"C1": {"Vzz_1e21_V_per_m2": -3.16, "asymmetry": 0.61}, "C2": {"Vzz_1e21_V_per_m2": 2.1, "asymmetry": 0.7}, "C3": {"Vzz_1e21_V_per_m2": 4.46, "asymmetry": 0.29}, "C4": {"Vzz_1e21_V_per_m2": 2.85, "asymmetry": 0.81}, "H1": {"Vzz_1e21_V_per_m2": 2.66, "asymmetry": 0.08, "isotope": "2H", "quadrupole_coupling_size_MHz": 0.184, "highest_NQR_line_MHz": 0.141}, "H2": {"Vzz_1e21_V_per_m2": 2.45, "asymmetry": 0.21, "isotope": "2H", "quadrupole_coupling_size_MHz": 0.169, "highest_NQR_line_MHz": 0.136}, "H3": {"Vzz_1e21_V_per_m2": 2.72, "asymmetry": 0.18, "isotope": "2H", "quadrupole_coupling_size_MHz": 0.188, "highest_NQR_line_MHz": 0.149}, "O1": {"Vzz_1e21_V_per_m2": -13.2, "asymmetry": 0.68, "isotope": "17O", "quadrupole_coupling_size_MHz": 8.16, "highest_NQR_line_MHz": 2.28}, "O2": {"Vzz_1e21_V_per_m2": -13.1, "asymmetry": 0.57, "isotope": "17O", "quadrupole_coupling_size_MHz": 8.1, "highest_NQR_line_MHz": 2.3}, "N1": {"Vzz_1e21_V_per_m2": -5.54, "asymmetry": 0.62, "Vzz_axis": "at 90° to the line to its nearest atom, an H", "isotope": "14N", "quadrupole_coupling_size_MHz": 2.74, "highest_NQR_line_MHz": 2.48}, "N2": {"Vzz_1e21_V_per_m2": -6.03, "asymmetry": 0.59, "Vzz_axis": "at 89° to the line to its nearest atom, an H", "isotope": "14N", "quadrupole_coupling_size_MHz": 2.98, "highest_NQR_line_MHz": 2.67}, "F": {"Vzz_1e21_V_per_m2": 28.7, "asymmetry": 0.09}}}, "ground_state": {"method": "r²SCAN+rVV10", "program": "dft", "energy_above_hull_meV_per_atom": 178, "magnetic_order": "none"}, "notes_on_the_results": {"notes": ["By Löwdin's projections, N1's p orbital along the axis of Vzz holds 1.54 electrons, and the two across it 1.26 each on average; N2's p orbital along the axis of Vzz holds 1.53 electrons, and the two across it 1.25 each on average. These counts move charge from anions to cations, so they compare only between sites with like neighbours, and to about 0.03 electron. In our tests such counts followed large changes of a gradient, but not always those of about 10%.", "Where the asymmetry is near 1, Vzz's sign and axis say little.", "The remaining notes are on the crystal's structure and ground state.", "Its volume ends 8% smaller than in the measured structure from which it began. The calculation leaves out thermal and zero-point expansion."]}, "run_times": {"this_property": ["r²SCAN+rVV10 single point with electric field gradients (48 atoms, 96 k-points): 17 s on 16 vCPUs (AMD EPYC).", "r²SCAN+rVV10 single point (48 atoms, 96 k-points): 29 s on 16 vCPUs (AMD EPYC).", "Together these used 12 vCPU-minutes."]}}